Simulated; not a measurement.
{"formula": "Tl2Bi2SnS6", "space_group": "P-31m", "property": "spin–orbit splittings at the band edges", "method": {"name": "r²SCAN with spin–orbit coupling", "program": "dft", "known_error": "In our tests on 11 semiconductors with no atom heavier than tellurium, r²SCAN's split-off energies were typically 5% under the measured ones (in Carrier and Wei, arXiv:cond-mat/0403409), while its gaps are usually too narrow, and its spin splittings have had only one test against measurement (Sakano et al., arXiv:1205.3005)."}, "notes": ["The bands, and so the gap, were made self-consistent with spin–orbit coupling, with no atom moved.", "The crystal has an inversion, which with time reversal keeps every level twofold, so no band's spins are split.", "Coordinates of k are in the reciprocal axes of the conventional cell.", "The remaining notes are on the crystal's structure and ground state.", "The ground state's two gaps alone don't show whether spin–orbit coupling has inverted the bands.", "Without spin–orbit coupling, the gap in r²SCAN+rVV10 of a compound of Pb, Bi or Po can be far wider than the real one, as it is in PbTe and Bi₂Te₃."], "caution": "Some of these results are doubtful; see the notes after them.", "structure": {"cell": {"a": 6.789, "c": 7.555}, "sites": [["Tl", "2c", "1/3", "2/3", 0], ["Bi", "2d", "1/3", "2/3", 0.5], ["Sn", "1b", 0, 0, 0.5], ["S", "6k", 0.306, 0, 0.2954]], "relaxed_in": "r²SCAN+rVV10", "starting_structure": "a calculated one, made by putting other elements into a structure from the Materials Project or the Crystallography Open Database and relaxing it with the learned potential PET-OMat"}, "values": {"r²SCAN_gap_without_the_coupling_eV": 0.21, "r²SCAN_gap_with_the_coupling_eV": 0.13, "valence_top_at": "Γ", "conduction_bottom_at": "near k = (0.33, 0.33, 0.27)", "valence_spin_splitting_meV": 0, "valence_spin_splitting_coefficient_α_eV_Å": 0, "conduction_spin_splitting_meV": 0, "conduction_spin_splitting_coefficient_α_eV_Å": 0}, "ground_state": {"method": "r²SCAN+rVV10", "program": "dft", "energy_above_hull_meV_per_atom": 54, "magnetic_order": "none"}, "notes_on_the_results": {"notes": ["In so narrow a gap the coupling may have inverted the bands, which this calculation doesn't check.", "Without the coupling, neither edge is a threefold level that lies clear of the other bands, so no split-off energy is given."]}, "run_times": {"this_property": ["r²SCAN single point, 2 runs (11 atoms): 7 s (48 k-points) and 10 s (150 k-points) on 4 vCPUs (Intel Xeon).", "r²SCAN single point with band energies (11 atoms, 81 k-points, bands at 67 k-points): 7 s on 16 vCPUs (Intel Xeon).", "r²SCAN single point with band energies, 2 runs (11 atoms, 81 k-points): 11 s (bands at 21 k-points) and 17 s (bands at 26 k-points) on 4 vCPUs (Intel Xeon).", "r²SCAN+SOC single point with band energies (11 atoms, 4×4×4 k-mesh, with a search for the band edges over many further k-points): 13 s on 16 vCPUs (Intel Xeon).", "Together these used 8.3 vCPU-minutes."]}}